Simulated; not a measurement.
{"formula": "LiInSe2", "space_group": "I-42d", "property": "refractive index and optical absorption", "method": {"name": "r²SCAN+rVV10 by independent particles, moved to HSE06's gap, without excitons, local fields, phonons or spin–orbit coupling", "program": "dft", "known_error": "In our tests on 54 crystals with direct gaps over 1.2 eV, it missed the refractive index measured below the gap by 3% on average, while Abbe numbers were about a quarter too high, and absorption near the edge was often only half the measured."}, "notes": ["The onsets share the error of HSE06's gap. In our tests on 150 semiconductors to which it gave 1 to 4 eV, HSE06 missed the measured gap by 0.3 eV on average, and was up to about 1 eV too narrow in ionic ones.", "The remaining notes are on the crystal's structure and ground state.", "The gap in r²SCAN+rVV10 is typically 20 to 30% too narrow, by our tests."], "caution": "Some of these results are doubtful; see the notes after them.", "structure": {"cell": {"a": 5.948, "c": 11.687}, "sites": [["Li", "4a", 0, 0, 0], ["In", "4b", 0, 0, 0.5], ["Se", "8d", 0.241, 0.25, 0.125]], "relaxed_in": "r²SCAN+rVV10", "starting_structure": "a calculated one from the Materials Project"}, "values": {"refractive_index_at_long_wavelengths": 2.33, "electronic_permittivity": 5.45, "refractive_index_at_589_nm": 2.5, "refractive_index_at_589_nm_by_polarisation": {"across c": 2.5, "along c": 2.51}, "birefringence_at_long_wavelengths": 0.002, "birefringence_at_589_nm": 0.009, "abbe_number": null, "onset_of_direct_absorption_at_1_per_μm_eV": 2.67, "onset_above_band_gap_eV": 0.06, "onset_of_direct_absorption_at_10_per_μm_eV": 3.38, "direct_absorption_at_589_nm_per_μm": 0, "efficiency_of_an_ideal_solar_cell_0.5_μm_thick_by_direct_absorption_percent": 9.3}, "measured": ["Measured on LiInSe2 (Pna21): refractive index 2.4331 (single crystal, at 650 nm, middle principal value, as-grown crystal, n_Y).", "Measured on LiInSe2 (Pna21): refractive index 2.4758 (single crystal, at 600 nm, greatest principal value, as-grown crystal, n_Z).", "Measured on LiInSe2 (Pna21): refractive index 2.4422 (single crystal, at 650 nm, greatest principal value, as-grown crystal, n_Z).", "Measured on LiInSe2 (Pna21): refractive index 2.2977 (single crystal, at 1000 nm, least principal value, as-grown crystal, n_X).", "Measured on LiInSe2 (Pna21): refractive index 2.3486 (single crystal, at 1000 nm, greatest principal value, as-grown crystal, n_Z).", "Measured on LiInSe2 (Pna21): refractive index 2.2988 (single crystal, at 2000 nm, greatest principal value, as-grown crystal, n_Z).", "Measured on LiInSe2 (Pna21): refractive index 2.253 (single crystal, at 2000 nm, least principal value, as-grown crystal, n_X).", "Measured on LiInSe2 (Pna21): refractive index 2.4118 (single crystal, at 600 nm, least principal value, as-grown crystal, n_X)."], "ground_state": {"method": "r²SCAN+rVV10", "program": "dft", "energy_above_hull_meV_per_atom": 0, "magnetic_order": "none"}, "notes_on_the_results": {"notes": ["Every transition is moved up by 0.49 eV, which makes the least direct gap 2.61 eV, as in HSE06. That is also its band gap.", "The transition across r²SCAN+rVV10's least direct gap, at Γ, is allowed: its Kane energy 2|p|²/m is 2.71 eV, as a mean over polarisations (0.00 across c and 8.1 along c). Another strong transition lies only 0.07 eV higher, and isn't counted.", "The polarisations' onsets lie close together: their spread, from where one reaches 1 per μm to where all do, is 0.07 eV.", "Up to 10 eV, the mean ε₂, smoothed, has peaks of 6.1 at 4.7 eV, 7.9 at 6.0 eV and 7.1 at 7.1 eV.", "The mean index rises by 0.1874 from 656 to 486 nm, for an Abbe number of 8.0, which doesn't count, since the crystal absorbs at or near those wavelengths.", "Sunlight (AM1.5G) offers 4.9 mA/cm² above the band gap of 2.61 eV, of which a film 500 nm thick on a mirror, with no reflection at its front, absorbs 4.4. With only the radiative loss of a perfect absorber with that gap, a film's efficiency would be 9.3%.", "Spin–orbit coupling, which is left out, narrows the least direct gap by 0.13 eV, and may move the onsets by as much."]}, "run_times": {"this_property": ["HSE06 single point with band energies (8 atoms, 75 k-points, bands at 1 k-point): 24 s on 16 vCPUs (AMD EPYC).", "r²SCAN+rVV10 single point with independent-particle optics, 2 runs (8 atoms, 75 k-points): 65 s (1 k-point for the optics, 15 empty bands) and 3.9 min (38 empty bands) on 4 vCPUs (Intel Xeon).", "Together these used 26 vCPU-minutes."]}}